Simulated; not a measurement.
{"formula": "BaCo2Ge2", "space_group": "I4/mmm", "property": "magnetocrystalline anisotropy and orbital moments", "method": {"name": "r²SCAN with spin–orbit coupling, in the projected form, by second variation, summed by tetrahedra", "program": "dft", "known_error": "On 20 ferromagnetic metals in our tests, given their measured structures and orders, it had the measured easy direction for 16 and the anisotropy constant within a factor of two for 10, but another order can reverse its sign. r²SCAN has no unique form for spins that can tilt. On 60 random magnets with small cells, in the DFT code but with smearing, older PAW data and coarser k-meshes, the spin–orbit part in its multicollinear form, which we trust less, differed from the projected form's by a median of 21%, and had the other sign for 6. In the projected form, second variation came within 10% of self-consistent runs for 56 of the 58 of those that had both."}, "notes": ["In the calculated order, spins are opposed in half of the Co–Co pairs at 2.90 Å and in all at 4.11 Å. The real crystal's pattern can be another.", "The anisotropy is for 0 K, and includes the dipolar energy. We haven't tested the orbital moments against measurements.", "The remaining notes are on the crystal's structure and ground state.", "r²SCAN puts the magnetic metals Cr, Fe and Co too low in energy beside many of their compounds, so one that has been made can seem unstable, most of all where that element is among its competing phases.", "r²SCAN can give a metal moments that are too large, or that the real one lacks, and can choose the wrong order."], "caution": "The crystal's structure or ground state is in some doubt; see the notes after the results.", "structure": {"cell": {"a": 4.106, "c": 11.968}, "sites": [["Ba", "2a", 0, 0, 0], ["Co", "4d", 0, 0.5, 0.25], ["Ge", "4e", 0, 0, 0.3439]], "relaxed_in": "r²SCAN", "starting_structure": "a calculated one from the Materials Project"}, "values": {"anisotropy_constant_MJ_per_m3": 0.33, "anisotropy_energy_meV_per_magnetic_atom": 0.1, "easy_axis": "[110]", "hard_axis": "c", "direction_is_clear_of_the_k_point_error": true, "orbital_moments_μB": {"spins along [110]": {"Co": 0.076}, "spins along [1 −1 0]": {"Co": 0.074}}}, "ground_state": {"method": "r²SCAN", "program": "dft", "energy_above_hull_meV_per_atom": 53, "magnetic_order": "antiferromagnetic"}, "notes_on_the_results": {"notes": ["Spin–orbit coupling is added to the collinear state by second variation. In r²SCAN the spin moments within atomic spheres are Co ±1.32 μB.", "The easiest direction is [110]. Spins along [1 −1 0] cost 0.104 meV per magnetic atom more, and along c, the hardest, 0.181. The barrier between the first two is K = 0.332 MJ/m³, to within about 0.007 from the k-points and how they are summed. The order has less symmetry than the crystal, and this is for the domain whose spins are reversed by the shortest step along [1 −1 1] and kept by that along [111].", "In meV per magnetic atom, the energy along [1 −1 0] less that along [110] is made of +0.085 from spin–orbit coupling in second variation with smearing, +0.001 from removing the smearing and +0.018 from the dipolar fields between the atoms (without a sample's shape). Half the change in each element's spin–orbit energy is Ba +0.000, Co +0.033, Ge +0.052. That splits what two elements cause together equally between them, and would add up to the first part if second order were exact.", "Orbital moments are means over a site's atoms, projected on orthogonalised (Löwdin) atomic orbitals, in second variation, and positive where parallel to the atom's spin.", "The dipolar part is summed over the spin density of the run without spin–orbit coupling. It leaves out each atom's field on itself, taking an atom to be all the points that lie nearest to it. With touching spheres as the atoms, it would be +0.016 meV per magnetic atom, in place of +0.018.", "In its projected form, r²SCAN sees the spin density only along the direction that is being tested, so a tilt of the spins away from that direction has no exchange field.", "The finest k-mesh has 2,400 points. The directions' energies are summed on it by tetrahedra, which have no smearing but converge more slowly with the k-mesh. The density, the spin and orbital moments and the elements' shares have a Gaussian smearing of 0.1 eV. The PAW data and the cutoff, of 561 eV, are the defaults of the DFT code.", "The remaining notes are on the crystal's structure and ground state.", "In its magnetic order, a distortion strains the crystal by up to 0.6%, which is averaged out in the structure that is given."]}, "run_times": {"this_property": ["r²SCAN single point (10 atoms, 300 k-points, spin-polarised): 49 s on 8 vCPUs (Intel Xeon).", "NumPy and SciPy, dipolar sum over the spin density: 10 s on 8 vCPUs (Intel Xeon).", "r²SCAN single point with force-theorem magnetic anisotropy, continued from the converged state (10 atoms, 300 k-points, 2,400-point k-mesh for the non-self-consistent bands, spin-polarised): 9.1 min on 8 vCPUs (Intel Xeon).", "Together these used 81 vCPU-minutes."]}}